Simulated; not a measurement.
{"formula": "ThTe2Br2", "space_group": "C2/m", "property": "electric field gradients and quadrupole couplings", "method": {"name": "r²SCAN+rVV10", "program": "dft", "known_error": "In our tests on 74 crystals, 83 quadrupole couplings of various elements lay typically 10% from the measured ones, and within 25% four times in five, though small ones can be far off."}, "notes": ["The gradients are for atoms at rest. Vzz is the tensor's principal value of largest size. A coupling is the size of eQVzz/h, for the isotope's tabulated quadrupole moment Q (Stone, IAEA, INDC(NDS)-0833, 2021). A site's number counts its element's sites in the structure's order.", "Spin–orbit coupling is left out, which can move the gradients at and beside Th and Te. In our tests it moved some heavy elements' by next to nothing, and Bi's in Bi₂Se₃ by over half.", "We haven't compared a gradient at Th with measurement, so the known error doesn't cover it."], "caution": "Some of these results are doubtful; see the notes after them.", "values": {"sites": {"Th": {"Vzz_1e21_V_per_m2": 5.5, "asymmetry": 0.89, "isotope": "229Th", "quadrupole_coupling_size_MHz": 414, "highest_NQR_line_MHz": 111}, "Te1": {"Vzz_1e21_V_per_m2": 70.4, "asymmetry": 0.07}, "Te2": {"Vzz_1e21_V_per_m2": 73.3, "asymmetry": 0.1}, "Br": {"Vzz_1e21_V_per_m2": -9.73, "asymmetry": 0.94, "Vzz_axis": "at 89° to its shortest bond (to Th)", "isotope": "79Br", "quadrupole_coupling_size_MHz": 72.7, "highest_NQR_line_MHz": 41.3}}}, "structure": {"cell": {"a": 7.335, "b": 13.979, "c": 7.393, "beta": 111.51}, "sites": [["Th", "4g", 0, 0.148, 0], ["Te", "4i", 0.1388, 0, 0.3594], ["Te", "4i", 0.3589, 0, 0.1268], ["Br", "8j", 0.2171, 0.215, 0.7495]], "relaxed_in": "r²SCAN+rVV10", "starting_structure": "a calculated one, made by putting other elements into a structure from the Materials Project or the Crystallography Open Database and relaxing it with the learned potential PET-OMat"}, "ground_state": {"method": "r²SCAN+rVV10", "program": "dft", "energy_above_hull_meV_per_atom": 14, "magnetic_order": "none"}, "notes_on_the_results": {"notes": ["By Löwdin's projections, Br's p orbital along the axis of Vzz holds 1.84 electrons, and the two across it 1.73 each on average. These counts move charge from anions to cations, so they compare only between sites with like neighbours, and to about 0.03 electron. In our tests an imbalance of under 0.2 electron followed the gradient poorly.", "Where the asymmetry is near 1, Vzz's sign and axis say little.", "The remaining notes are on the crystal's structure and ground state.", "In r²SCAN+rVV10, a gap as narrow as this crystal's is often half the real one, or less."]}, "run_times": {"this_property": ["r²SCAN+rVV10 single point with electric field gradients (10 atoms, 5×5×5 k-mesh): 13 s on 16 vCPUs (Intel Xeon).", "r²SCAN+rVV10 single point (10 atoms, 5×5×5 k-mesh): 15 s on 16 vCPUs (Intel Xeon).", "Together these used 7.5 vCPU-minutes."]}}